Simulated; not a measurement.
{"series": "Permittivity and gap: rutile TiO₂ with 4 M for Ti and 8 Sb for Ti in 12 formula units, in the lowest arrangement found, stress-free", "what_changes": "M", "about": "These values are gathered from the members' own records, and the series may have further members that aren't given here. A pair of members is compared in the methods that have both. The methods disagree on it if two put it in opposite orders, each by more than any stated margin, and it's otherwise too close to tell if one is within that margin. Signs are counted likewise. A percentage is null where the mean size is within the margin. Agreement between methods doesn't show that they're right.", "quantities": [{"quantity": "1000 over the mean static permittivity", "methods_and_checks": ["DFT in VASP at 0 K, in small ordered cells, from structures that the learned potential PET-MAD proposed. Each functional has its own relaxations. A ferroelectric cell's permittivity is that of one frozen domain. So a dopant or strain that makes it more polar can lower it here, and yet raise it at room temperature, by bringing the Curie point nearer. No such permittivity has a check against measurements. Of the checks against measurements that bear on such cells, r²SCAN+rVV10 passed 1 and missed 3, as the members' records say. It missed the check of changes with doping and alloying. A doped cell is one arrangement in one shape of cell, either of which can decide the sign of a change. Undoped rutile TiO₂ is much too soft here. Its permittivity in r²SCAN+rVV10 is about 270 along a and 440 along c, against a measured 90 and 167 at room temperature, and 115 and 251 at 4 K (Samara and Peercy). So it probably turns polar too readily with strain or dopants. In PBEsol even the stress-free crystal distorts, by its vibration at (½, ½, ¼), which the real one doesn't."], "members": [{"member": "Mg", "note": "As the cell repeats, its added Sb and Mg atoms form an endless network of sites under 4.7 Å apart.", "r²SCAN+rVV10": 97.4, "PBEsol": 90.0, "LDA": 94.0}, {"member": "Zn", "note": "As the cell repeats, its added Sb and Zn atoms form an endless network of sites under 4.7 Å apart. Its own record lists a doubt.", "r²SCAN+rVV10": 83.0, "PBEsol": 75.8, "LDA": 79.7}], "agreement": {"margin": 0.8, "all methods": {"on_each_member's_sign": {"agree": 2, "disagree": 0}, "on_each_pair's_order": {"agree": 1, "disagree": 0}}, "PBEsol against r²SCAN+rVV10": {"on_each_member's_sign": {"agree": 2, "disagree": 0}, "on_each_pair's_order": {"agree": 1, "disagree": 0}, "mean_difference": -7.3, "mean_absolute_difference_as_percent_of_the_mean_size": 8.1, "mean_absolute_difference_in_changes_between_members_as_percent_of_their_mean_size": 1.4}, "LDA against r²SCAN+rVV10": {"on_each_member's_sign": {"agree": 2, "disagree": 0}, "on_each_pair's_order": {"agree": 1, "disagree": 0}, "mean_difference": -3.35, "mean_absolute_difference_as_percent_of_the_mean_size": 3.7, "mean_absolute_difference_in_changes_between_members_as_percent_of_their_mean_size": 0.7}}}, {"quantity": "the permittivity between fields of ±1 MV/cm along the most polarisable axis", "methods_and_checks": ["DFT in VASP at 0 K, in small ordered cells, from structures that the learned potential PET-MAD proposed. Each functional has its own relaxations. Of the checks against measurements that bear on such cells, r²SCAN+rVV10 passed none and missed 1, as the members' records say. A doped cell is one arrangement in one shape of cell, either of which can decide the sign of a change."], "members": [{"member": "Mg", "note": "As the cell repeats, its added Sb and Mg atoms form an endless network of sites under 4.7 Å apart.", "r²SCAN+rVV10": 10.9, "PBEsol": 12.0, "LDA": 11.5}, {"member": "Zn", "note": "As the cell repeats, its added Sb and Zn atoms form an endless network of sites under 4.7 Å apart. Its own record lists a doubt.", "r²SCAN+rVV10": 13.0, "PBEsol": 14.3, "LDA": 13.6}], "agreement": {"margin": 0.4, "all methods": {"on_each_member's_sign": {"agree": 2, "disagree": 0}, "on_each_pair's_order": {"agree": 1, "disagree": 0}}, "PBEsol against r²SCAN+rVV10": {"on_each_member's_sign": {"agree": 2, "disagree": 0}, "on_each_pair's_order": {"agree": 1, "disagree": 0}, "mean_difference": 1.2, "mean_absolute_difference_as_percent_of_the_mean_size": 10.0, "mean_absolute_difference_in_changes_between_members_as_percent_of_their_mean_size": 9.5}, "LDA against r²SCAN+rVV10": {"on_each_member's_sign": {"agree": 2, "disagree": 0}, "on_each_pair's_order": {"agree": 1, "disagree": 0}, "mean_difference": 0.6, "mean_absolute_difference_as_percent_of_the_mean_size": 5.0, "mean_absolute_difference_in_changes_between_members_as_percent_of_their_mean_size": 0.0}}}, {"quantity": "the gap, in eV", "methods_and_checks": ["DFT in VASP at 0 K, in small ordered cells, from structures that the learned potential PET-MAD proposed. Each functional has its own relaxations, but for the hybrids and any G₀W₀, which are on the r²SCAN+rVV10 structures. Of the checks against measurements that bear on such cells, HSE06 passed 1 and missed none, as the members' records say. A doped cell is one arrangement in one shape of cell, either of which can decide the sign of a change."], "members": [{"member": "Mg", "note": "As the cell repeats, its added Sb and Mg atoms form an endless network of sites under 4.7 Å apart.", "r²SCAN+rVV10": 2.11, "PBEsol": 1.25, "LDA": 1.5, "HSE06": 3.25, "dielectric-dependent hybrid": 3.87}, {"member": "Zn", "note": "As the cell repeats, its added Sb and Zn atoms form an endless network of sites under 4.7 Å apart. Its own record lists a doubt.", "r²SCAN+rVV10": 1.64, "PBEsol": 0.79, "LDA": 1.06, "HSE06": 2.8, "dielectric-dependent hybrid": 3.14}], "agreement": {"margin": 0.02, "all methods": {"on_each_member's_sign": {"agree": 2, "disagree": 0}, "on_each_pair's_order": {"agree": 1, "disagree": 0}}, "PBEsol against r²SCAN+rVV10": {"on_each_member's_sign": {"agree": 2, "disagree": 0}, "on_each_pair's_order": {"agree": 1, "disagree": 0}, "mean_difference": -0.855, "mean_absolute_difference_as_percent_of_the_mean_size": 45.6, "mean_absolute_difference_in_changes_between_members_as_percent_of_their_mean_size": 2.1}, "LDA against r²SCAN+rVV10": {"on_each_member's_sign": {"agree": 2, "disagree": 0}, "on_each_pair's_order": {"agree": 1, "disagree": 0}, "mean_difference": -0.595, "mean_absolute_difference_as_percent_of_the_mean_size": 31.7, "mean_absolute_difference_in_changes_between_members_as_percent_of_their_mean_size": 6.4}, "HSE06 against r²SCAN+rVV10": {"on_each_member's_sign": {"agree": 2, "disagree": 0}, "on_each_pair's_order": {"agree": 1, "disagree": 0}, "mean_difference": 1.15, "mean_absolute_difference_as_percent_of_the_mean_size": 61.3, "mean_absolute_difference_in_changes_between_members_as_percent_of_their_mean_size": 4.3}, "dielectric-dependent hybrid against r²SCAN+rVV10": {"on_each_member's_sign": {"agree": 2, "disagree": 0}, "on_each_pair's_order": {"agree": 1, "disagree": 0}, "mean_difference": 1.63, "mean_absolute_difference_as_percent_of_the_mean_size": 86.9, "mean_absolute_difference_in_changes_between_members_as_percent_of_their_mean_size": 55.3}}}]}